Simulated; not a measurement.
{"material": "amorphous La₀.₉Ba₀.₁O₁.₄₅ on 4H-SiC", "family": "amorphous insulators on GaN and silicon carbide", "design": {"channel": "4H-SiC", "host": "La", "guest": "Ba", "share": 0.1, "nitrogen": 0}, "what": "one cell of amorphous La₀.₉Ba₀.₁O₁.₄₅", "formula": "Ba4La34O55", "method": "Quenched from the melt with the learned potential PET-MAD, which also gave the vibrations, and relaxed with its cell in r²SCAN (our DFT code). The gap with vibrations is from one snapshot, so its difference from the gap at rest is noisy. A gap is at Γ. It passes over one filled level for every 20 anions, and up to as many empty ones that are spread over fewer than ten atoms. The optical permittivity is from r²SCAN in VASP.", "check_against_measurements": {"summary": "Barriers for holes were compared with 18 photoemission values from three groups, mostly of simple oxides on GaN. A change of insulator within one group's values was 0.63 eV off, against 1.03 eV for predicting no change, but among the metal oxides alone it was hardly better than predicting no change. Barriers for electrons failed the same check (1.6 eV off, no better than no change), and oxynitrides, the interface's own dipole and the other properties are unchecked.", "properties": {"barrier for holes": {"bar": "missed, with an error in a change of 0.63 eV, where 0.5 was allowed and predicting no change gives 1.03", "least_change_taken_as_resolved": "0.65 eV"}}, "failed": {"barrier for electrons": "an error in a change of 1.63 eV, against a bar of 0.50 and 1.60 for predicting no change"}}, "known_limit": "Against 12 measured cases on GaN and SiC, ten of this method's conduction edges were within about 0.8 eV, as often high as low. MgO's was about 3 eV too low, and that of an oxide of Al and Ti 1.5 eV too high. So a change in the barrier for electrons between insulators was no better than predicting none.", "caveats": ["By our own rule, a cell is partly crystallised if its cations' strongest Bragg peak is over half a perfect crystal's. Glassy ones have 0.15 to 0.4 of it, and some lie between.", "The hybrid's gaps of these glasses can miss those of real films by about 2 eV either way. Silica's is 9.9 eV against a measured 8.9 (Afanas'ev and Stesmans, 2000), and MgO's barriers on GaN are 2.3 eV for holes and 0.1 for electrons, against a measured 1.2 and 2.8 (Supardan and colleagues, 2019)."], "quench_ps": 14.4, "partly_crystallised": false, "density_g_cm3": 5.805, "optical_permittivity_zz": 4.042, "gap_ev": {"r2scan": 3.5, "hse06": 4.455, "dielectric_dependent_pbe0": 5.171, "dielectric_dependent_pbe0_with_vibrations": 4.839}, "cations": {"Ba": {"anions_around": 5.25, "median_bond_angstrom": 2.725}, "La": {"anions_around": 5.941, "median_bond_angstrom": 2.434}}, "largest_force_left_ev_angstrom": 0.04, "structure_from_learned_potential": {"lattice_angstrom": [[12.022, 0.0, 0.0], [0.0, 12.022, 0.0], [0.0, 0.0, 12.022]], "sites_fractional": [["La", 0.8951, 0.3547, 0.6374], ["La", 0.9078, 0.3925, 0.1124], ["La", 0.9639, 0.6646, 0.1054], ["La", 0.4807, 0.1549, 0.9426], ["O", 0.4358, 0.7453, 0.4885], ["La", 0.7399, 0.8971, 0.9097], ["La", 0.8842, 0.5707, 0.4013], ["La", 0.5918, 0.7788, 0.6015], ["O", 0.1838, 0.8207, 0.4989], ["Ba", 0.9908, 0.9608, 0.2404], ["O", 0.7692, 0.4812, 0.7255], ["O", 0.8835, 0.0214, 0.0217], ["La", 0.0537, 0.9209, 0.602], ["La", 0.1763, 0.4165, 0.2404], ["O", 0.2416, 0.3327, 0.4], ["O", 0.5734, 0.77, 0.2599], ["O", 0.8005, 0.2741, 0.2253], ["La", 0.7301, 0.1277, 0.1162], ["O", 0.652, 0.0738, 0.914], ["La", 0.3615, 0.9326, 0.487], ["La", 0.5165, 0.6893, 0.8683], ["O", 0.9944, 0.4086, 0.3029], ["Ba", 0.6067, 0.1318, 0.67], ["O", 0.3654, 0.0609, 0.0695], ["O", 0.2006, 0.5072, 0.733], ["La", 0.9172, 0.2265, 0.3648], ["La", 0.6494, 0.3766, 0.2989], ["O", 0.01, 0.028, 0.4508], ["La", 0.4372, 0.1523, 0.2416], ["La", 0.1092, 0.4335, 0.8973], ["O", 0.4307, 0.8275, 0.7169], ["Ba", 0.8784, 0.6495, 0.7729], ["O", 0.359, 0.1179, 0.4254], ["La", 0.1832, 0.7469, 0.3198], ["O", 0.0374, 0.2783, 0.5233], ["O", 0.2828, 0.3155, 0.6295], ["La", 0.4398, 0.8727, 0.1392], ["La", 0.2482, 0.6796, 0.0176], ["O", 0.1497, 0.8267, 0.7775], ["La", 0.1675, 0.1506, 0.436], ["O", 0.5465, 0.5199, 0.2016], ["O", 0.6057, 0.8017, 0.0147], ["O", 0.8829, 0.7681, 0.9632], ["O", 0.5325, 0.3333, 0.6437], ["O", 0.4951, 0.5826, 0.6985], ["O", 0.1403, 0.0675, 0.9022], ["O", 0.9279, 0.511, 0.9468], ["O", 0.8051, 0.0401, 0.2831], ["O", 0.5609, 0.2301, 0.368], ["O", 0.8119, 0.2703, 0.9906], ["La", 0.6654, 0.6523, 0.1268], ["La", 0.4547, 0.4238, 0.0601], ["O", 0.0852, 0.1616, 0.2544], ["O", 0.7183, 0.6564, 0.498], ["La", 0.4199, 0.301, 0.4868], ["O", 0.5167, 0.4638, 0.428], ["O", 0.4024, 0.1021, 0.7762], ["O", 0.2019, 0.0342, 0.6154], ["La", 0.0321, 0.902, 0.9235], ["O", 0.7863, 0.3861, 0.4613], ["O", 0.2664, 0.2954, 0.8979], ["O", 0.3731, 0.8138, 0.9576], ["La", 0.4451, 0.6255, 0.3422], ["O", 0.3209, 0.9027, 0.3036], ["O", 0.9868, 0.7202, 0.3024], ["O", 0.0275, 0.291, 0.786], ["O", 0.5727, 0.0132, 0.205], ["O", 0.9135, 0.9648, 0.7753], ["O", 0.1026, 0.8065, 0.0882], ["O", 0.3208, 0.303, 0.1558], ["O", 0.3361, 0.6922, 0.1835], ["O", 0.5792, 0.9545, 0.5124], ["La", 0.1527, 0.4444, 0.5405], ["La", 0.7052, 0.3899, 0.8795], ["O", 0.7794, 0.2382, 0.7439], ["O", 0.2341, 0.5752, 0.3937], ["O", 0.5189, 0.3377, 0.8941], ["La", 0.3127, 0.9333, 0.8178], ["O", 0.9766, 0.5298, 0.57], ["La", 0.3883, 0.4195, 0.7674], ["La", 0.2007, 0.1879, 0.7466], ["La", 0.1927, 0.1753, 0.063], ["Ba", 0.2821, 0.6863, 0.6402], ["O", 0.816, 0.5542, 0.2049], ["O", 0.369, 0.5507, 0.9313], ["O", 0.0799, 0.3267, 0.0615], ["O", 0.1223, 0.5532, 0.0953], ["La", 0.9016, 0.1503, 0.8635], ["O", 0.6181, 0.5462, 0.972], ["O", 0.6842, 0.7669, 0.7744], ["La", 0.633, 0.4937, 0.584], ["La", 0.665, 0.9265, 0.3432], ["O", 0.5634, 0.2589, 0.1223]]}, "structure_after_r2scan": {"lattice_angstrom": [[12.079, 0.154, 0.227], [0.154, 12.126, -0.052], [0.227, -0.052, 12.021]], "sites_fractional": [["La", 0.9004, 0.3568, 0.6389], ["La", 0.9061, 0.3968, 0.1092], ["La", 0.9638, 0.6689, 0.1094], ["La", 0.4747, 0.1585, 0.9432], ["O", 0.4358, 0.7442, 0.4938], ["La", 0.7352, 0.8978, 0.9093], ["La", 0.8829, 0.5713, 0.4031], ["La", 0.5915, 0.7772, 0.5998], ["O", 0.1794, 0.8154, 0.5051], ["Ba", 0.9902, 0.961, 0.2488], ["O", 0.7677, 0.4795, 0.7293], ["O", 0.8763, 0.0254, 0.0124], ["La", 0.0516, 0.9289, 0.6045], ["La", 0.1776, 0.417, 0.2381], ["O", 0.2521, 0.3284, 0.3938], ["O", 0.5718, 0.7735, 0.2616], ["O", 0.8048, 0.2735, 0.2234], ["La", 0.7311, 0.1317, 0.1146], ["O", 0.6469, 0.077, 0.909], ["La", 0.3554, 0.929, 0.4875], ["La", 0.5188, 0.6882, 0.868], ["O", 0.9929, 0.4089, 0.2989], ["Ba", 0.6111, 0.1248, 0.6743], ["O", 0.3591, 0.0602, 0.0682], ["O", 0.2012, 0.5096, 0.7304], ["La", 0.919, 0.2389, 0.3648], ["La", 0.6483, 0.3759, 0.2973], ["O", 0.0104, 0.0334, 0.4527], ["La", 0.4344, 0.1636, 0.235], ["La", 0.1125, 0.4337, 0.8943], ["O", 0.4318, 0.8212, 0.7262], ["Ba", 0.8745, 0.6456, 0.7764], ["O", 0.3638, 0.1112, 0.4182], ["La", 0.1788, 0.741, 0.3257], ["O", 0.0427, 0.2831, 0.5168], ["O", 0.2843, 0.3149, 0.6293], ["La", 0.4366, 0.8723, 0.1418], ["La", 0.2477, 0.6807, 0.0218], ["O", 0.1574, 0.8291, 0.7877], ["La", 0.1701, 0.1506, 0.43], ["O", 0.5505, 0.5217, 0.2054], ["O", 0.604, 0.8003, 0.0139], ["O", 0.8777, 0.7728, 0.968], ["O", 0.5341, 0.3254, 0.6436], ["O", 0.4986, 0.577, 0.7015], ["O", 0.1315, 0.0704, 0.9016], ["O", 0.9398, 0.5213, 0.9513], ["O", 0.7983, 0.0323, 0.2748], ["O", 0.5652, 0.2261, 0.36], ["O", 0.8154, 0.2738, 0.9864], ["La", 0.6653, 0.6539, 0.1266], ["La", 0.4578, 0.4336, 0.0614], ["O", 0.0942, 0.1581, 0.249], ["O", 0.7173, 0.6447, 0.501], ["La", 0.425, 0.2909, 0.4883], ["O", 0.5132, 0.4591, 0.4324], ["O", 0.4012, 0.0987, 0.7804], ["O", 0.2042, 0.0353, 0.6072], ["La", 0.027, 0.9021, 0.9249], ["O", 0.7915, 0.3819, 0.461], ["O", 0.2646, 0.2939, 0.8911], ["O", 0.3738, 0.812, 0.9645], ["La", 0.4434, 0.6248, 0.3455], ["O", 0.3138, 0.8905, 0.3085], ["O", 0.9833, 0.7211, 0.3065], ["O", 0.0307, 0.2939, 0.7828], ["O", 0.5654, 0.0185, 0.195], ["O", 0.9197, 0.9625, 0.7703], ["O", 0.0972, 0.8091, 0.0864], ["O", 0.3222, 0.3062, 0.1432], ["O", 0.3393, 0.6848, 0.1826], ["O", 0.5788, 0.9535, 0.5208], ["La", 0.1583, 0.445, 0.5397], ["La", 0.6998, 0.3806, 0.8765], ["O", 0.7838, 0.2353, 0.7396], ["O", 0.2347, 0.5715, 0.3924], ["O", 0.5137, 0.3385, 0.8946], ["La", 0.3153, 0.9318, 0.8301], ["O", 0.9776, 0.5277, 0.569], ["La", 0.3881, 0.4192, 0.7665], ["La", 0.2065, 0.1848, 0.7445], ["La", 0.1879, 0.1754, 0.0611], ["Ba", 0.2801, 0.6898, 0.6501], ["O", 0.816, 0.5581, 0.2062], ["O", 0.3684, 0.5512, 0.9294], ["O", 0.0808, 0.3329, 0.063], ["O", 0.1244, 0.5598, 0.1068], ["La", 0.9062, 0.1502, 0.8582], ["O", 0.6187, 0.5435, 0.9738], ["O", 0.6843, 0.7698, 0.7728], ["La", 0.6336, 0.4851, 0.5844], ["La", 0.6518, 0.9382, 0.3388], ["O", 0.5671, 0.2691, 0.1217]]}, "run_times": ["r²SCAN and HSE06 on the channel's crystal in our DFT code (8 atoms): 8 s on 16 vCPUs (Intel Xeon).", "melt, quench and vibrations of the glass with PET-MAD, 6 runs (93 atoms): 1,016 to 1,353 s each on 4 vCPUs (AMD EPYC).", "r²SCAN relaxation of the glass in our DFT code, 6 runs (93 atoms): 208 to 926 s each on 16 vCPUs (Intel Xeon).", "levels of the glass in our DFT code, once with HSE06 and twice with dielectric-dependent PBE0, 6 runs (93 atoms): 450 to 1,566 s each on 16 vCPUs (Intel Xeon).", "melt and quench of the insulator on the channel with PET-MAD, 10 runs (261 atoms): 1,028 to 2,006 s each on 16 vCPUs (AMD EPYC).", "r²SCAN relaxation of the stack in our DFT code, 10 runs (357 atoms): 230 to 649 s each on 16 vCPUs (Intel Xeon)."]}